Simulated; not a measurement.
{"formula": "Cs3Mo2Cl9", "space_group": "P6_3/mmc", "property": "lattice thermal conductivity", "of": {"temperature_K": 300}, "method": {"name": "the phonons' Boltzmann equation with three-phonon, four-phonon and isotope scattering but none by spins, and wave-like tunnelling between branches, on forces from r²SCAN+U+rVV10", "program": "The DFT code, phono3py 4.13 and FourPhonon 1.3, with our own scripts for the force constants", "known_error": "In our test of r²SCAN near 300 K on 7 crystals with such strongly damped phonons, it was typically a factor of 1.4 from the measured value, and mostly too low. None of those was a metal or a magnet, or held hydrogen."}, "notes": ["The conductivity is a mean over directions, for the perfect lattice as it is at 0 K, whether or not that survives to this temperature.", "The force constants were fitted to the forces in 22 randomly displaced supercells, with Born charges found by perturbation theory with PBEsol+U, on the crystal as relaxed in that, with a U of 4.38 eV on Mo.", "The strongest bonds set the cubic forces' share, which says little of a loosely held atom.", "The carriers' medians are weighted by the heat that each mode carries, and that of the free path needn't be the product of the other two. These medians follow whichever modes still carry the heat, so more scattering can raise them.", "Branches are counted from the lowest at each wavevector.", "The phonons' mesh has 243 wavevectors, and a listed mode's share of the heat is that of all its equivalent wavevectors together. The modes nearest Γ also stand for the longer waves that the mesh misses, so their shares, and those of the lowest frequencies, depend on the mesh.", "Tunnelling between branches is in the conductivity, and is left out of the shares of the heat and of the medians.", "An element's sites are numbered in the order in which the structure lists them.", "The heat capacity and the diffusivity too are the vibrations' alone.", "Wavevectors q are in the reciprocal axes of the conventional cell.", "The remaining notes are on the crystal's structure and ground state.", "r²SCAN+U+rVV10 can choose the wrong magnetic order, or give one to a crystal that really has none."], "caution": "Some of these results are doubtful; see the notes after them.", "values": {"conductivity_W_per_m_K": 0.58, "conductivity_by_axis_W_per_m_K": {"a": 0.59, "b": 0.59, "c": 0.55}, "isotopically_pure_conductivity_W_per_m_K": 0.59, "conductivity_in_100_nm_grains_W_per_m_K": 0.49, "conductivity_by_axis_within_one_100_nm_grain_W_per_m_K": {"a": 0.5, "b": 0.5, "c": 0.48}, "frequency_below_which_heat_is_carried_in_100_nm_grains_cm-1": {"50%": 28, "90%": 62}, "percent_of_heat_by_the_lowest_three_branches_in_100_nm_grains": 52, "lattice_thermal_diffusivity_mm2_per_s": 0.43, "isochoric_heat_capacity_MJ_per_m3_K": 1.34, "heat_carriers": {"median_free_path_nm": 14, "median_speed_km_per_s": 1.5, "median_lifetime_ps": 7.9, "percent_of_heat_capacity_that_carries_half_the_heat": 0.77}, "frequency_below_which_heat_is_carried_cm-1": {"50%": 23, "90%": 53}, "percent_of_heat_by_frequency_cm-1": {"0 to 10": 12, "10 to 20": 29, "20 to 30": 19, "30 to 40": 19, "40 to 50": 10, "50 to 60": 2, "60 to 70": 2, "70 to 80": 1, "80 to 90": 0, "90 to 100": 0, "over 100": 5}, "percent_of_heat_by_branch": {"1": 20, "2": 20, "3": 18, "4": 6, "5": 12, "6": 7, "7 to 84": 18}, "modes_that_carry_the_most_heat": [{"branch": 3, "at": "q = (1/9, 0, 0)", "equivalent_wavevectors": 6, "frequency_cm-1": 17, "speed_km_per_s": 2.8, "lifetime_ps": 22, "percent_of_heat": 8.0}, {"branch": 2, "at": "q = (1/9, 0, 0)", "equivalent_wavevectors": 6, "frequency_cm-1": 10, "speed_km_per_s": 1.6, "lifetime_ps": 42, "percent_of_heat": 4.8}, {"branch": 5, "at": "q = (1/9, 0, 1/3)", "equivalent_wavevectors": 12, "frequency_cm-1": 22, "speed_km_per_s": 2.3, "lifetime_ps": 9.3, "percent_of_heat": 4.5}, {"branch": 1, "at": "q = (1/9, 0, 0)", "equivalent_wavevectors": 6, "frequency_cm-1": 8, "speed_km_per_s": 1.4, "lifetime_ps": 50, "percent_of_heat": 4.5}, {"branch": 2, "at": "q = (1/9, 0, 1/3)", "equivalent_wavevectors": 12, "frequency_cm-1": 15, "speed_km_per_s": 1.7, "lifetime_ps": 16, "percent_of_heat": 4.0}, {"branch": 1, "at": "q = (1/9, 0, 1/3)", "equivalent_wavevectors": 12, "frequency_cm-1": 13, "speed_km_per_s": 1.5, "lifetime_ps": 18, "percent_of_heat": 3.8}, {"branch": 3, "at": "q = (0, 0, 1/3)", "equivalent_wavevectors": 2, "frequency_cm-1": 17, "speed_km_per_s": 2.6, "lifetime_ps": 23, "percent_of_heat": 3.1}, {"branch": 5, "at": "q = (2/9, 0, 1/3)", "equivalent_wavevectors": 12, "frequency_cm-1": 35, "speed_km_per_s": 2.4, "lifetime_ps": 5.8, "percent_of_heat": 2.2}], "heat_capacity_weighted_anharmonic_linewidth_percent_of_frequency": 5.0, "cubic_forces_at_classical_thermal_displacements_percent_of_harmonic": 22, "four_phonon_percent_of_heat_carrying_phonons_scattering": 12, "tunnelling_percent_of_conductivity": 20}, "structure": {"cell": {"a": 7.224, "c": 18.09}, "sites": [["Cs", "2b", 0, 0, 0.25], ["Cs", "4f", "1/3", "2/3", 0.0744], ["Mo", "4f", "1/3", "2/3", 0.662], ["Cl", "6h", 0.5073, 0.0146, 0.25], ["Cl", "12k", 0.1724, 0.3448, 0.5891]], "relaxed_in": "r²SCAN+U+rVV10 (U = 2.7 eV on Mo)", "starting_structure": "a measured one from the Crystallography Open Database"}, "ground_state": {"method": "r²SCAN+U+rVV10", "program": "dft", "energy_above_hull_meV_per_atom": 0, "magnetic_order": "antiferromagnetic"}, "notes_on_the_results": {"notes": ["The forces are those of the antiferromagnetic state that was calculated, at 0 K. Its spins then have less symmetry than the crystal, so the fit averages the force constants over their domains, and misses the harmonic forces by 0.4%. Heat that the spins carry is left out, and so is their scattering of phonons. That scattering would lower the lattice's part, above all where the spins are disordered. In our test at 300 K, MnF₂, MnO and MnTe, and NiO and Fe₂O₃ with a U, came out at 0.7 to 1.4 times their measured conductivities, but Cr₂O₃ at 3.4 times.", "The conductivity would be 12% higher without four-phonon scattering, and 1% lower in the relaxation-time approximation.", "Our own correction for the longest sound waves, which phono3py's mesh samples poorly, gives 12% of the conductivity.", "The grains' walls are taken to scatter every phonon. The conductivity in grains includes 0.12 W/(m K) of tunnelling, which was calculated again with the walls' scattering added to the modes' widths. The values by axis within one grain include tunnelling.", "Tunnelling isn't calculated again for the mean values without four-phonon scattering and with one isotope of each element, but is held at 0.12 W/(m K).", "By the fitted force constants, the lowest optical mode at Γ is 25 cm⁻¹, moving the atoms mostly perpendicular to c, with 39% of its kinetic energy on Cs (23% on Cs1 and 17% on Cs2), 36% on Cl (20% on Cl2 and 16% on Cl1) and 25% on Mo; and the lowest mode of the waves that double the cell, at A, is 13 cm⁻¹, moving the atoms mostly perpendicular to c, with 45% of its kinetic energy on Cs (31% on Cs2 and 14% on Cs1), 35% on Cl (23% on Cl2 and 12% on Cl1) and 20% on Mo. Under 40 cm⁻¹ the fit can be off by tens of cm⁻¹, and can hide a weak instability. A mode can be low because its atoms are heavy, so these shares needn't show which atom is held most loosely.", "At 300 K its phonons are strongly damped. Heat then also shifts their frequencies, which is left out, and can change the value by a third or more.", "A separate calculation of its harmonic spectrum, by frozen waves, found no imaginary mode at its own wavevectors.", "The remaining notes are on the crystal's structure and ground state.", "A U works against bonds between atoms of Mo or W, and favours moments in their place. In this crystal, atoms of Mo or W have moments, and their polyhedra share edges or faces. Not all such neighbours really bond. But if these do, their moments, their couplings and the gap may be false, and a form with shorter bonds may be more stable.", "The gap in r²SCAN+U+rVV10 may be too narrow, but a U on Mo or W can also open a gap in a crystal that is really a metal."]}, "run_times": {"this_property": ["Drawing of randomly displaced supercells: 3 s on 4 vCPUs (AMD EPYC).", "r²SCAN+U+rVV10 single point, 26 runs (spin-polarised): from 47 s (168 atoms, 1 k-point) to 5.0 min (280 atoms, 2 k-points) on 16 vCPUs (AMD EPYC), summing to 55 min.", "PBEsol+U single point, 2 runs (56 atoms, spin-polarised): 18 s (8 k-points) and 37 s (30 k-points) on 16 vCPUs (AMD EPYC).", "PBEsol+U relaxation (56 atoms, 8 k-points, spin-polarised, 6 steps): 31 s on 16 vCPUs (AMD EPYC).", "PBEsol+U single point with band energies, 2 runs (56 atoms, 30 k-points, spin-polarised): 77 s (bands at 30 k-points) and 86 s (bands at 29 k-points) on 16 vCPUs (AMD EPYC).", "PBEsol+U DFPT permittivity and Born charges with their ground state (56 atoms, 6 k-points, further k-points of its own for the field's response, spin-polarised): 1.8 min on 16 vCPUs (AMD EPYC).", "phono3py and FourPhonon, phonon Boltzmann transport with three-phonon scattering and randomly sampled four-phonon processes, after a fit of force constants to given forces (28 atoms, 243 three-phonon q-points): 4.6 min on 16 vCPUs (AMD EPYC).", "Together these used 17 vCPU-hours."]}}